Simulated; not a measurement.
{"formula": "BaLa2O4", "space_group": "Fd-3m", "property": "point defect", "of": {"defect": "Ba on La's site"}, "method": {"name": "HSE06 supercell at one k-point, with the atoms held where r²SCAN left them after a search in PBEsol, and corrected for its size", "program": "VASP 6.6.1, with our DFT code for the band gap and the permittivities, and pydefect 0.10.1 for the correction", "known_error": "This sort of defect wasn't checked systematically, but donors' levels deeper than 0.1 eV were 0.3 eV from measured ones on average, and anion vacancies' 0.5 eV; it binds localised holes less deeply than our study in r²SCAN, by up to 2 eV in the widest gaps."}, "notes": ["Charges from +1 to −1 were calculated, in a supercell of 56 atoms whose images lie 10.5 Å apart. There, at one mean-value k-point, away from Γ, VASP relaxed nine defect structures with PBEsol, and then, with r²SCAN, the best at each charge that the defect held. A relaxation stops, often at its first step in the second functional, once it is predicted to gain under 4 meV more in the first or 8 meV in the second, and that gain is counted. One that runs out of steps may have up to 50 meV left. The size correction (after Kumagai and Oba) uses a static permittivity of 18.3.", "Only the nearest neighbours are listed, so longer bonds may be left out.", "The remaining notes are on the crystal's structure and ground state.", "The gap in r²SCAN is typically 20 to 30% too narrow, by our tests."], "caution": "Some of these results are doubtful; see the notes after them.", "values": {"host_band_gap_eV": 4.84, "stable_charges": [0, -1], "further_charges_may_be_stable": true, "transition_levels": [{"charges": "0/-1", "above_valence_band_eV": null, "below_conduction_band_eV": null}]}, "structure": {"origin_choice": 2, "cell": {"a": 10.492}, "sites": [["Ba", "8a", 0.125, 0.125, 0.125], ["La", "16d", 0.5, 0.5, 0.5], ["O", "32e", 0.2679, 0.2679, 0.2679]], "relaxed_in": "r²SCAN", "starting_structure": "a calculated one from the Materials Project"}, "ground_state": {"method": "r²SCAN", "program": "our DFT code", "energy_above_hull_meV_per_atom": 22, "magnetic_order": "none"}, "notes_on_the_results": {"notes": ["VASP then ran HSE06 on three of the defect's structures and on the perfect cell, with the atoms held. Those are the states that were stable in r²SCAN or might become so, and the hybrid hasn't tested any other charge. The valence-band top is the perfect cell's highest level, moved by r²SCAN's step from its k-point to the true top, and the gap of 4.8 eV is HSE06's by our DFT code.", "As the Fermi level rises through the gap, the defect's charge goes from 0 to −1. (0/−1) isn't settled: at a charge of 0, the study in r²SCAN, with self-interaction taken out, traps its hole, and the hybrid binds it less than that study does, and by under 0.6 eV if at all, on a structure from that study. Whatever that state's energy, the charges +1 and −1 cross 0.26 eV above the valence-band top and 4.58 eV below the conduction-band bottom, so the acceptor level is at least that deep. It isn't known whether the defect can turn positive.", "Counting from the valence-band top, the study from r²SCAN's energies, in the same gap, has (0/−1) at 0.83 eV. That study's energy at a charge of 0 isn't plain r²SCAN's, whose self-interaction tends to spread a carrier. The trapped hole's energy is taken from its orbital, as calculated in the same structure without that carrier.", "At a charge of −1, it has 6 O at 2.68 Å, where La had 6 O at 2.45 Å.", "At a charge of +1, HSE06 leaves a force of 0.9 eV/Å, net of any in the perfect cell, on an atom of a localised state that misses being stable by 0.01 eV, so that state might gain up to some tenths of an eV by relaxing. With self-interaction taken out, the study in r²SCAN traps a hole 0.83 eV from the valence-band top, at a charge of 0. Methods can differ by half an eV or more on such a carrier, even on one structure.", "Much of the conduction-band bottom lies on La, whose 4f levels r²SCAN misplaces, so the defect's levels are less sure than usual.", "These further numbers aren't settled. A state at a charge of 0 isn't counted, since a carrier is bound less than in r²SCAN with its self-interaction taken out. If it is counted, then by HSE06's own states, at +1, 0 and −1, (0/−1) lies 0.53 eV above the valence-band top.", "No starting structure put a second hole into the first one's distortion, so a state with two may lie lower than any here, which would deepen its level or add one.", "HSE06 often makes so wide a gap too narrow, by a few tenths of an eV or, in the widest, by over 2 eV, so levels may lie further from one edge or both than is given, and one just inside the true gap may be missed.", "The remaining notes are on the crystal's structure and ground state.", "The crystal lies 22 meV per atom above another structure of this formula, one from the Materials Project in space group Pnma."]}, "run_times": {"this_property": ["Our DFT code, r²SCAN single point (14 atoms, 3×3×3 k-mesh): 4 s on 4 vCPUs (Intel Xeon 6975P-C).", "Our DFT code, HSE06 single point with band energies (14 atoms, 16 k-points, bands at 1 k-point): 26 s on 16 vCPUs (AMD EPYC).", "Our DFT code, r²SCAN single point with band energies (14 atoms, 4×4×4 k-mesh, bands at 4 k-points): 9 s on 4 vCPUs (AMD EPYC).", "Our DFT code, r²SCAN DFPT Γ-point phonons, permittivity and Born charges with their ground state (14 atoms, 3×3×3 k-mesh, further k-points of its own for the field's response): 16 s on 16 vCPUs (AMD EPYC).", "pydefect, finite-size charge corrections, 13 runs: 2 to 6 s each on 4 vCPUs, summing to 33 s.", "Its runs, timed or not, include those on the perfect crystal, and the semilocal search for the defect's structures."]}}